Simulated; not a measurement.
{"formula": "CsRbYb2P2", "space_group": "P4mm", "property": "orbital make-up of the electronic states", "method": {"name": "r²SCAN+rVV10, with Löwdin's projections of the states", "program": "our DFT code", "known_error": "In our tests on 61 crystals, our DFT code and VASP agreed within 0.05 eV on a centre and 1 point on a share nine times in ten, but another choice of orbitals often changes a share by 10 to 60% of itself, and typically moves a centre by 0.1 eV, or by 0.3 for an early metal's d and 0.7 for a metal's p."}, "notes": ["Our DFT code projects the states on free atoms' orbitals, made orthogonal by Löwdin's method, and our own script averages over energy, so counts and shares are approximate.", "A shell's centre is the mean energy of the middle 80% of its filled states, over all its element's atoms, and its marks are the means around their 10% and 90% points. Its count includes its share of the bonds, so a formally empty shell has one too.", "Energies are from the valence-band top, and states are counted down to −12 eV, or −17 for Cs 5p, Rb 4p, Yb 5d and P 3p. A shell may have gaps between its marks, so its centre is a mean and needn't be a level. Weight in a distant band can pull a mark far out, and the centre too.", "The shares of the highest filled and the lowest empty state are means over any states that are degenerate with them. Those within 0.3 eV can differ, since a flatter band nearby can outweigh that state.", "The empty d shell of Cs isn't projected on, so the other atoms' shares take in part of that weight.", "The d shell of Yb is wide enough to take in part of the neighbours' states, so its weight in the filled states can be too high.", "These states are calculated without spin–orbit coupling, which would split Cs 5p, Rb 4p and Yb 4f, and could mix or swap the make-up of the band edges.", "The remaining notes are on the crystal's structure and ground state.", "r²SCAN binds trivalent Yb too weakly, by about 0.6 eV for each Yb atom beyond its usual error, and divalent YbCl₂ by 0.4, in our tests against measurement.", "r²SCAN puts ytterbium's filled 4f states too high, so the real gap may be much wider than r²SCAN's.", "With spin–orbit coupling a gap in r²SCAN+rVV10 is usually too narrow, so it needn't be nearer the real one than the gap without."], "caution": "Some of these results are doubtful; see the notes after them.", "values": {"filled_shells": {"Cs 5p": {"electrons_per_atom": 5.9, "centre_eV": -10.96, "lower_mark_eV": -11.2, "upper_mark_eV": -10.4}, "Rb 4p": {"electrons_per_atom": 5.9, "centre_eV": -13.7, "lower_mark_eV": -13.8, "upper_mark_eV": -13.6}, "Yb 5d": {"electrons_per_atom": 1.6, "centre_eV": null, "lower_mark_eV": null, "upper_mark_eV": -1.8}, "Yb 4f": {"electrons_per_atom": 13.8, "centre_eV": -0.09, "lower_mark_eV": -0.2, "upper_mark_eV": 0.0}, "P 3p": {"electrons_per_atom": 4.2, "centre_eV": -2.67, "lower_mark_eV": -3.7, "upper_mark_eV": -2.3}}, "shares_within_0.3_eV_of_the_valence_band_top_percent": {"Yb 4f": 98, "Yb 5d": 1, "the rest": 1}, "shares_within_0.3_eV_of_the_conduction_band_bottom_percent": {"Yb 5d": 49, "Yb 4f": 4, "P 3p": 2, "the rest": 45}, "shares_of_the_highest_filled_state_percent": {"Yb 4f": 98, "P 3p": 2}, "shares_of_the_lowest_empty_state_percent": {"Yb 5d": 41, "Yb 4f": 7, "the rest": 52}}, "structure": {"cell": {"a": 4.954, "c": 7.945}, "sites": [["Cs", "1a", 0, 0, 0], ["Rb", "1b", 0.5, 0.5, 0.2464], ["Yb", "2c", 0.5, 0, 0.6214], ["P", "1a", 0, 0, 0.4483], ["P", "1b", 0.5, 0.5, 0.7971]], "relaxed_in": "r²SCAN+rVV10", "starting_structure": "a calculated one from the Open Quantum Materials Database"}, "ground_state": {"method": "r²SCAN+rVV10", "program": "our DFT code", "energy_above_hull_meV_per_atom": 48, "magnetic_order": "none"}, "notes_on_the_results": {"notes": ["Part of Yb 5d lies far down, among the s bands, which pull its lower mark down to −10.4 eV, and can pull its centre too, which comes out at −4.33 eV, so neither is given as a value.", "The highest energy at which Cs 5p holds most of the states is −10.82 eV, and the next band begins 0.15 eV above that. The highest energy at which Rb 4p holds most of the states is −13.62 eV, and the next band begins 2.25 eV above that.", "The rest of the states lies in shells that aren't named, such as most elements' outer s, or in no orbital, as between the atoms. At the conduction-band bottom it is so large that the named shells are a poor description. Most metals' empty p shells aren't projected on, so their neighbours' counts and shares take in part of that weight.", "The remaining notes are on the crystal's structure and ground state.", "Spin–orbit coupling takes the ground state's density of states at the Fermi level from 0.00 to 10.44 per eV per atom."]}, "run_times": {"this_property": ["Our DFT code, r²SCAN+rVV10 single point with density of states (6 atoms, 144 k-points, 847-point k-mesh for the density of states): 17 s on 16 vCPUs (Intel Xeon)."]}}